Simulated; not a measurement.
{"film": "amorphous In–Ga–Zn oxide (In:Ga:Zn = 2:3:1)", "defect": "one added O", "series": "Added O atoms in amorphous In–Ga–Zn oxide (In:Ga:Zn = 2:3:1), from site to site", "method": "Plane-wave PAW DFT in our DFT code, at the one k-point (¼, ¼, ¼) and at the film's own fixed lattice. r²SCAN found the structures, with the middle of a smooth cutoff at 330 eV in the searches and then at 540 eV. HSE06, DD-PBE0 and HISS are single points at those structures, at 510 eV. DD-PBE0 has 1/ε∞ = 0.282 of exact exchange, by the film's calculated ε∞, and HISS is a double range-separated hybrid. An even number of electrons was relaxed without spin, and then tested for a lower magnetic state in r²SCAN, but in the hybrids only at a peroxide's saddles with a narrow gap. \"HSE06, relaxed\" is no single point, but has each structure converged again in HSE06. At each charge DFT relaxed starting structures about the site. Where a first round of those gave a form of the wanted sort, with an even number of electrons, a learned potential proposed more. The lowest form of that sort was taken, which needn't be the lowest in the cell. Where hops were searched, it then settled, step by step, into any lower minimum that it reaches with its charge kept, either over less than 0.2 eV or, if that minimum is no hop away, by a way no higher than its lowest hop. The film wasn't annealed about it. At −2 the added O is an oxide ion like the rest, and is taken to be the one that is left over when all O are matched to the perfect film's sites by the least movement. At 0 two O are bonded, as a peroxide. The first starts lay within about 3.5 Å of the chosen O, and were followed wherever they relaxed to. The charge −1, which has one hole within 4.2 Å of the added O, was searched from their forms. A single hole counts as trapped if two atoms have at least 0.45 of its spin in r²SCAN, by Hirshfeld's moments. r²SCAN tends to spread a hole, and to distort the film too little about it. It may find none where a hybrid would, and the hybrids' single points may bind one too weakly. That, or a missed form, would make the correlation energy U too low. So a hole was also relaxed in HSE06 directly, with the metals pushed back from one O near the defect, and the spin set there. It began from r²SCAN's lowest minimum, or from the form with no hole, and r²SCAN's starts may include its result. In \"HSE06, relaxed\", levels and comparisons between sites take the lower of the two forms, unless that hole went over 4.2 Å away. Where it's over 0.1 eV the lower, those comparisons leave out the other methods' values that involve this charge, as a film's means always do. They leave out those values in every method where HSE06's hole didn't stay at the defect, and r²SCAN's lies over 0.2 eV above one that spread or went elsewhere. A formation energy has the Fermi level at the same method's conduction edge, counts O from ½O₂ at rest, and has Kumagai and Oba's correction for a charge's images. A level (q/q′) is the Fermi level at which those charges' lowest forms tie. Unless they say otherwise, levels are counted from the same method's conduction edge in the perfect cell, with its atoms at rest, so a positive one is in the band. The valence edge is that cell's highest filled level, and a level under it means that the holes would rather be in the band. Two charges' forms may lie at different places, and what is calculated from both then includes the energy of that move. The edges are from a 2×2×2 mesh through Γ. Electrons that spread over more than a quarter of the atoms are the band's, and give no value. Atoms' charges and spins, lengths and harmonic wavenumbers are r²SCAN's, the last with all but the defect's own atoms held. A free energy adds the ideal gases, those atoms' modes and an O₂'s spin states, less the chosen O's three modes for each O of the film that those atoms include or replace, and no other change in the film's vibrations or edges. To see whether the glass itself had relaxed, each of r²SCAN's forms was undone and relaxed, which can miss a gain. A form one hop away wasn't, and may include one. It's the end of a hop that was recorded, and others may end lower. In, Ga and Zn count as bonded to O, F or N within 2.65, 2.35 and 2.5 Å, and to Cl within 0.35 more. Two anions are bonded within 2.1 Å, or 2.3 with Cl. A metal's count of O leaves out an added O₂. Its bond to O is broken or made if it passes that length by 0.15 Å on both sides. Coordinates are in Å from the middle of the defect's anions, or from the O that has most of a lone hole, as are a form's distances to the chosen site and to other forms. The film's change leaves out any atom that is added or taken out, with its bonds.", "film's_making": "The film is modelled by 8 cubic, periodic and stoichiometric cells of 174 atoms, with no surface and no hydrogen of their own. A learned potential cooled each from a melt, at 10 K/ps from 1,900 to 700 K, at no pressure. r²SCAN relaxed the cells to zero pressure, though a cube keeps a shear stress of about 1 GPa, and aged them: it put a vacancy (neutral, and +2) or a proton at each O, or a hydride beside each metal atom, relaxed, undid that and relaxed again, and kept any form that was over 0.04 eV lower with no O–O or metal–metal bond. A wider search can still find lower ones. A sputtered or ALD film isn't made so, and its structure may differ.", "known_errors": "At 30 sites of ten such defects in three compositions, r²SCAN's search was repeated with up to twice the starts and other random shakes. Of their 55 forms, 51 kept their energy within 0.05 eV. The other four differed by 0.3 to 0.5 eV (20 to 35% of r²SCAN's mean gap), two each way, so a search can miss a lower form. In cells four times as large, relaxed again in r²SCAN at the lower cutoff and with no new search, 55 formation energies moved by 0.13 eV, and 39 levels by 0.12 (root mean squares; both about 9% of that gap). Those of charged added O, of two holes and of two trapped electrons moved by up to 0.5. At the same structures, 16 r²SCAN levels differed in VASP by 0.04 eV, and 47 formation energies by 0.08 (root mean squares; 3 and 6% of that gap). From each method's conduction edge, 27 two-electron levels of added O, and of N, F or Cl in an O's place, lay on average 0.60 eV higher in r²SCAN than in the RPA with G₀W₀'s edge, and 0.42 higher in HSE06 (20 and 14% of G₀W₀'s gap). DD-PBE0's and HISS's differed from the RPA's by 2 and 4% of it (root mean squares).", "lab_check": "No energy or level of this defect in an amorphous film was compared with a measurement, so those and their trends with composition are unchecked. We found no sound measured energy of a peroxide of In, Ga or Zn. In crystals, the enthalpies of making Li₂O₂, SrO₂ and BaO₂ from their metals' oxides and O₂ were compared with measured ones, at 298 K and with r²SCAN's harmonic modes. HSE06's were too high by 0.29 eV for each added O (a root mean square; 49% of their size), which misses our bar of 0.2 eV, DD-PBE0's by 49%, HISS's by 41% and r²SCAN's by 27%. HSE06's changes between metals were off by 17% of the measured changes, within our bar of 50%. HSE06's gap of amorphous InGaZnO₄ is 21% under measured ones, and DD-PBE0's and HISS's are 8 to 9% over.", "cell": {"atoms": "In24 Ga36 Zn12 O102", "side_Å": 12.92, "film's_density_g/cm³": 5.81}, "site": "cell 8, site 137, an O that was chosen at random, apart from its cell's others", "cell's_gap_eV": {"r²SCAN": 1.4, "HSE06": 2.5, "DD-PBE0": 3.52, "HISS": 3.47, "HSE06, relaxed": 2.58}, "calculated_static_permittivity_in_the_correction": 12.9, "charges": [{"charge": "0", "starting_structures": "48", "it_is": "a peroxide ion", "bonds": ["O–O at 1.464 Å"], "its_anions": [{"atom": "O", "its_metals_(and_how_many_O_each_has)": "Ga at 1.94 Å (5 O), In at 2.25 Å (6 O), Ga at 2.29 Å (5 O)", "Bader_charge_e": -0.75}, {"atom": "O", "its_metals_(and_how_many_O_each_has)": "In at 2.21 Å (5 O), In at 2.35 Å (6 O)", "Bader_charge_e": -0.69}], "from_the_chosen_site_Å": 0.65, "film's_change": {"furthest_move": "O by 0.48 Å", "bonds_broken": "1 In–O", "bonds_made": "1 Ga–O"}, "atoms_within_3.5_Å_xyz": "O 0.24 -0.21 -0.66; O -0.24 0.21 0.66; Ga -1.02 -1.38 -1.54; In 2.36 -0.79 -0.16; In -2.19 1.18 0.27; In 0.86 1.90 1.87; Ga 0.93 1.11 -2.39; O 1.43 -2.01 1.33; O -2.56 -0.41 -1.26; O -1.27 -2.60 0.11; O 2.51 0.99 -1.37; Ga 0.73 -1.17 2.77; O -0.11 -0.37 -3.10; O -1.23 2.45 1.57; O 2.78 0.97 1.28; O -1.96 2.18 -1.62; Ga -2.31 -1.95 1.54; O -3.14 -0.31 1.43", "its_own_atoms'_wavenumbers_cm⁻¹": [913, 535, 395, 354, 305, 211], "formation_energy_eV": {"r²SCAN": 0.9, "HSE06": 1.15, "DD-PBE0": 1.15, "HISS": 1.16}, "to_add_for_a_free_energy_eV": {"against": "0.2 bar of O₂"}}, {"charge": "−1", "starting_structures": "9, of which 8 trapped their charge on other atoms", "its_anions": [{"atom": "O", "its_metals_(and_how_many_O_each_has)": "Ga at 1.99 Å (5 O), In at 2.20 Å (6 O), In at 2.20 Å (6 O)", "Bader_charge_e": -0.93, "spin": 0.62}], "atoms_with_at_least_0.1_of_the_hole's_spin": [{"atom": "O", "its_metals_(and_how_many_O_each_has)": "Ga at 1.99 Å (5 O), In at 2.20 Å (6 O), In at 2.20 Å (6 O)", "Bader_charge_e": -0.93, "spin": 0.62, "is_the_defect's_own_atom": true}, {"atom": "O", "its_metals_(and_how_many_O_each_has)": "Ga at 1.90 Å (5 O), Ga at 1.97 Å (5 O), In at 2.33 Å (6 O), In at 2.41 Å (6 O)", "Bader_charge_e": -1.19, "spin": 0.2, "from_the_first_Å": 2.21, "is_the_defect's_own_atom": false}, {"atom": "O", "its_metals_(and_how_many_O_each_has)": "Ga at 1.84 Å (5 O), In at 2.11 Å (6 O), In at 2.13 Å (6 O)", "Bader_charge_e": -1.25, "spin": 0.1, "from_the_first_Å": 2.52, "is_the_defect's_own_atom": false}], "from_the_chosen_site_Å": 1.98, "film's_change": {"furthest_move": "O by 0.47 Å", "bonds_made": "2 Ga–O and 1 Zn–O"}, "atoms_within_3.5_Å_xyz": "O 0.00 0.00 0.00; Ga 0.74 -1.23 1.38; In -1.68 0.89 -1.10; In 1.04 1.80 0.71; O 0.20 -0.13 -2.19; O 1.03 0.35 2.27; O -1.04 2.42 0.16; O 1.55 -2.19 0.02; O -1.03 -1.96 1.68; In 2.29 -0.85 -1.45; O 2.87 0.87 0.00; O -2.99 -0.41 0.01; Ga -2.23 -2.08 0.20; O -1.18 -2.69 -1.23; Ga -0.89 -1.48 -2.96", "formation_energy_eV": {"r²SCAN": 0.39, "HSE06": 0.67, "DD-PBE0": 0.25, "HISS": 0.34, "HSE06, relaxed": 0.65}, "of_which_the_images'_correction_in_r²SCAN_eV": 0.07, "the_hole_as_it_relaxed_in_HSE06_directly,_with_that_method's_lengths_and_spins": {"its_anions": [{"atom": "O", "its_metals_(and_how_many_O_each_has)": "Ga at 1.97 Å (5 O), Ga at 1.98 Å (5 O), In at 2.07 Å (5 O)", "spin": 0.22}], "atoms_with_at_least_0.1_of_the_hole's_spin": [{"atom": "O", "its_metals_(and_how_many_O_each_has)": "Ga at 2.00 Å (5 O), Ga at 2.15 Å (6 O), In at 2.20 Å (6 O)", "spin": 0.66, "is_the_defect's_own_atom": false}, {"atom": "O", "its_metals_(and_how_many_O_each_has)": "Ga at 1.97 Å (5 O), Ga at 1.98 Å (5 O), In at 2.07 Å (5 O)", "spin": 0.22, "from_the_first_Å": 2.23, "is_the_defect's_own_atom": true}], "from_the_chosen_site_Å": 4.04, "from_the_other_charges'_forms_Å": {"0": 4.4, "−2": 2.4}, "film's_change": {"furthest_move": "O by 1.10 Å", "move_over_0.5_Å": "3 O and 1 Ga", "bonds_broken": "3 In–O and 1 Ga–O", "bonds_made": "1 Ga–O and 2 Zn–O"}, "formation_energy_eV": {"HSE06, relaxed": 1.05}}}, {"charge": "−2", "starting_structures": "39", "it_is": "an oxide ion", "its_anions": [{"atom": "O", "its_metals_(and_how_many_O_each_has)": "Ga at 1.94 Å (5 O), Ga at 1.95 Å (6 O), In at 2.18 Å (6 O), In at 2.34 Å (6 O)", "Bader_charge_e": -1.32}], "from_the_chosen_site_Å": 2.54, "film's_change": {"furthest_move": "O by 1.25 Å", "move_over_0.5_Å": "3 O and 1 Ga", "bonds_broken": "3 In–O and 1 Ga–O", "bonds_made": "1 Ga–O and 2 Zn–O"}, "atoms_within_3.5_Å_xyz": "O 0.00 0.00 0.00; Ga 1.35 -1.28 -0.56; Ga -1.73 0.83 -0.34; In 1.18 1.54 1.01; In -0.53 -1.41 1.79; O 2.07 0.29 -1.46; O 0.36 0.42 2.59; O 1.42 -1.91 1.20; O -2.35 -0.30 1.31; O -0.92 2.51 0.52; O -2.33 -0.66 -1.36; O -0.96 1.86 -2.03; O 0.33 -2.49 -1.68; O -1.44 -2.94 0.52; In 0.99 1.25 -2.94", "its_own_atoms'_wavenumbers_cm⁻¹": [591, 449, 379], "formation_energy_eV": {"r²SCAN": -0.91, "HSE06": -0.95, "DD-PBE0": -1.79, "HISS": -1.67, "HSE06, relaxed": -0.99}, "of_which_the_images'_correction_in_r²SCAN_eV": 0.34, "to_add_for_a_free_energy_eV": {"against": "0.2 bar of O₂", "100 °C": 0.4}}], "between_the_charges'_forms_in_r²SCAN_Å": {"0 and −1": 1.3, "0 and −2": 2.7, "−1 and −2": 3.6}, "levels_from_the_conduction_edge_eV": {"(0/−2)": {"r²SCAN": -0.91, "HSE06": -1.05, "DD-PBE0": -1.47, "HISS": -1.42}, "(0/−1)": {"r²SCAN": -0.51, "HSE06": -0.48, "DD-PBE0": -0.9, "HISS": -0.82}, "(−1/−2)": {"r²SCAN": -1.3, "HSE06": -1.62, "DD-PBE0": -2.05, "HISS": -2.01, "HSE06, relaxed": -1.64}}, "those_levels_over_the_valence_edge_eV": {"(0/−2)": {"r²SCAN": 0.49, "HSE06": 1.45, "DD-PBE0": 2.04, "HISS": 2.05}, "(0/−1)": {"r²SCAN": 0.88, "HSE06": 2.02, "DD-PBE0": 2.62, "HISS": 2.65}, "(−1/−2)": {"r²SCAN": 0.1, "HSE06": 0.88, "DD-PBE0": 1.47, "HISS": 1.46, "HSE06, relaxed": 0.94}}, "correlation_energy_U,_the_second_electron's_level_less_the_first's_eV": {"r²SCAN": -0.78, "HSE06": -1.14, "DD-PBE0": -1.15, "HISS": -1.19}, "stablest_of_these_charges_at_the_conduction_edge,_before_any_hop": {"r²SCAN": "−2", "HSE06": "−2", "DD-PBE0": "−2", "HISS": "−2"}, "those_methods_agree_on_it": true, "notes": ["At charge 0, relaxing in HSE06 led to another structure, with a move of 0.6 Å, so that has no value.", "At charge −1, r²SCAN's search also reached a form that is 0.21 eV lower, but isn't counted, as it traps its charge on other atoms."], "note_on_the_runs": "A run of rough relaxations has up to four, with the time of all and the steps of the longest.", "run_times": ["rough r²SCAN relaxations of a search, in our DFT code, 37 runs (174 to 175 atoms): 88 to 2,884 s each on 4 vCPUs (AMD EPYC, Intel Xeon).", "relaxations with a learned potential, and not DFT, 2 runs (175 atoms): 6 to 7 s each on one shared H100.", "r²SCAN relaxation and single point, in our DFT code, 4 runs (174 to 175 atoms): 207 to 851 s each on 8 vCPUs (AMD EPYC, Intel Xeon).", "single points in HSE06, DD-PBE0, HISS, with the search for lower states, in our DFT code, 4 runs (174 to 175 atoms): 41 to 93 s each on one H100.", "HSE06 relaxation and single point, in our DFT code, 5 runs (174 to 175 atoms): 24 to 55 s each on one H100.", "r²SCAN force constants by finite differences, in our DFT code, 3 runs (174 to 175 atoms): 469 to 1,019 s each on 8 vCPUs (Intel Xeon).", "the molecule O₂ in each method, in our DFT code (2 atoms): 42 s on one H200.", "single points in r²SCAN, HSE06, DD-PBE0, HISS, with the search for lower states, in our DFT code (174 atoms): 132 s on one H100.", "single points in HSE06, with the search for lower states, in our DFT code (174 atoms): 39 s on one H100."]}